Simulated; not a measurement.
{"what": "The passage of one H₂S molecule from the gas through monolayer 1H-MoS₂ with a hole of one ring (three Mo and three S columns).", "series": ["Gases through monolayer 1H-MoS₂ with a hole of one ring (three Mo and three S columns) (the gas changes)", "H₂S through openings in monolayer 1H-MoS₂ (the opening changes)", "H₂S through sheets with a hole of one ring (three metal and three chalcogen columns) (the sheet changes)"], "method": "Plane-wave PAW DFT in VASP 6.6.1, with Gaussian smearing of 0.01 eV, and a correction of the energy for the cell's dipole. Structures, and every value that names no other method, are from r²SCAN+rVV10 on Γ alone, at its own lattice constant. Structures, paths and vibrations are on quicker settings (450 eV, coarser grids and softer datasets), and the values under energies are single points at 500 eV. At each minimum and top the next lower total moment was tried too. So was the next higher, if the free guest and the empty sheet have that much, if moments were opposed, or if the gap for turning a spin was under 1.2 eV. Where a low-lying state had two or more unpaired electrons on separate atoms, one start with those opposed was tried as well. The values of HSE06+D3(BJ), rev-vdW-DF2, RPBE+D3(0) are single points at those structures, from r²SCAN+rVV10's lowest spin state and any of another total within 0.4 eV, and not their own minima or saddles. D3 is added by the library dftd3, with no three-body term. Each value under energies includes the change that r²SCAN+rVV10 gave on a shifted 2×2 k-mesh. The periodic cell is neutral, with one guest, and the sheet free-standing, with no substrate or field. Spin is collinear, with no spin–orbit coupling. Energies are static, with no zero-point or thermal terms, except where they say so.", "search": "The learned potential PET-MAD-S 1.6 proposed the structures. It relaxed the gas from 36 random places and turns within the sheet, each at a fixed height and within 3.9 Å of the defect's middle, and from ten above it. From 2 of the lowest of those in which the gas and the sheet stayed whole, it pulled the gas out to both sides, which gave no whole way through. For its well, r²SCAN+rVV10 also relaxed the gas from just over that middle, in two turns. Minima were relaxed in r²SCAN+rVV10 with every atom free and the cell fixed. No way was tried on which the gas comes out in pieces or changes atoms with the sheet, and reactions weren't searched for, so a lower route or minimum may exist.", "lab_check": "This kind missed four of its five marks against measurements, in r²SCAN+rVV10, one of them only for want of two rates. The barriers out of bilayer silica's cage for Ar, Kr and Xe are 1% under, 11% over and 22% over those that we infer from release temperatures on Ru (Zhong et al., Adv. Funct. Mater. 29, 1806583), so their rise from Ar to Xe is 57% too steep. Ten wells on graphene are 19% deeper in all than values scaled from graphite's, and neon's twice as deep. Three wells' heights are within 4%. Of twelve measured limits on rates through perfect sheets, ten are met, and for two we have no rate. We found no measured barrier for a known vacancy, boundary or hole, so those are unchecked.", "known_errors": "The search can miss a lower path or minimum. Eight random cases were searched again, harder and from another seed: seven gave the same within 2 meV, and one a top 16% higher. In cells 1.8 times as large, three cases on graphene and h-BN had tops and wells within 7%. The other functionals are at the main one's lattice constant, so part of their spread is strain. In graphene and h-BN, RPBE gains about 0.8 eV for each Å by which the sheet's bonds lengthen in all, which can be most of a low barrier, and rev-vdW-DF2 a third of that. On the chalcogenides that turns the relaxations' noise into up to 0.01 eV, or all of helium's well. ", "definitions": "Energies count from the free, relaxed gas and the empty sheet, unless they say otherwise. The path runs from above the sheet to below it. A height is that of the gas's centre of mass over the sheet's middle plane, as that lies about the opening. A well is a minimum in which the gas is whole, and none of its atoms lies within 1.2 times their covalent radii's sum of one of the sheet's. A minimum that fails that test counts as bonded, but for a noble gas's. The energy that is simply called the well's is that of the lowest before the path's first hump, or where the faces are alike, of any deeper one after its last, whose mirror image would come first. One within the opening is any between the first and last humps, and can lie outside the sheet. The contacts are the shortest, and the tightest for the atoms' covalent radii, and needn't be whole shells. An element's widening is the mean move, away from the gas and within the sheet's plane, of its atom that is nearest to the gas and any up to 0.3 Å further. A tilt is the angle of the line from its S to the mean of its H from the upward normal.", "doubts": ["Some of these results are doubtful; see the notes after them."], "empty_sheet": {"cell": "Mo24S48", "lattice_constant_A": 3.176, "faces_are_alike": true, "widest_straight_channel_radius_to_the_nuclei_A": 3.45, "cell_moment_muB": 0, "largest_opposed_moments_in_the_atoms'_spheres_muB": {"HSE06+D3(BJ)": [0.58, -0.56]}, "gap_between_the_cells_levels_at_Γ_eV": {"HSE06+D3(BJ)": 0.88}, "about": "This is the lowest form that was found from starts near the plain cut. One whose atoms have hopped to other sites could be lower.", "largest_move_as_the_opening_relaxed_A": 0.22}, "free_gas": {"bonds_A": ["S–H 1.340", "S–H 1.340"], "moment_muB": 0}, "outcome": "There is no barrier to give, as the learned potential found no way on which the gas came through whole and left the sheet's atoms in their places. DFT didn't test that. The search met a minimum in which the gas has broken, 2.69 eV under the free gas in r²SCAN+rVV10, which includes any change in the sheet's own form. The barrier to that wasn't calculated.", "energies": {"bonded_minimum_over_the_free_gas_eV": {"r²SCAN+rVV10": -2.69, "HSE06+D3(BJ)": -3.55, "rev-vdW-DF2": -2.07, "RPBE+D3(0)": -2.0}}, "bonded_minimum": {"height_A": 0.21, "from_the_axis_A": 1.54, "tilt_degrees": 16, "own_bonds_A": ["S–H 2.544", "S–H 2.551"], "closest_contacts_A": ["H to S 1.35", "H to S 1.35", "S to Mo 2.14"], "bader_charge_e": -0.59, "largest_move_of_a_sheet_atom_A": 0.44, "cell_moment_muB": 0, "largest_opposed_moments_in_the_atoms'_spheres_muB": {"r²SCAN+rVV10": [1.58, -1.58], "HSE06+D3(BJ)": [1.8, -1.8], "rev-vdW-DF2": [1.17, -1.17], "RPBE+D3(0)": [1.32, -1.31]}, "gap_between_the_cells_levels_at_Γ_eV": {"r²SCAN+rVV10": 0.34, "HSE06+D3(BJ)": 0.82}}, "structures": {"about": "Cartesian positions in Å, from r²SCAN+rVV10, of the guest and then of 24 of the sheet's atoms about its way.", "cell": [[14.29, 8.25, 0.0], [-14.29, 8.25, 0.0], [0.0, 0.0, 17.0]], "empty": ["Mo 3.16 1.83 0.00", "S 4.70 0.93 1.55", "S 4.70 0.93 -1.55", "S -3.15 3.60 1.56", "S -3.15 3.60 -1.55", "Mo -1.55 4.48 0.00", "S 0.00 3.46 1.52", "S 0.00 3.45 -1.51", "Mo 1.55 4.48 0.00", "S 3.15 3.60 1.56", "S 3.15 3.61 -1.56", "Mo -3.10 -3.59 0.00", "S -1.55 -4.53 1.56", "S -1.55 -4.53 -1.56", "Mo 0.00 -3.66 0.00", "S 1.55 -4.53 1.55", "S 2.99 -1.72 1.51", "S 3.00 -1.72 -1.52", "Mo -4.66 -0.90 0.00", "S -2.99 -1.72 1.51", "S -2.99 -1.72 -1.51", "S -4.70 0.93 1.55", "S -4.70 0.93 -1.55", "Mo -3.16 1.83 0.00"], "bonded_minimum": ["S -1.35 0.78 0.17", "H 0.05 2.50 1.42", "H -2.14 -1.29 1.42", "Mo 3.32 1.92 -0.09", "S 4.71 0.89 1.52", "S 4.76 0.89 -1.66", "S -3.17 3.65 1.62", "S -3.11 3.60 -1.53", "Mo -1.59 4.55 0.07", "S 0.04 3.80 1.79", "S 0.09 3.48 -1.30", "Mo 1.61 4.63 0.02", "S 3.17 3.67 1.55", "S 3.15 3.74 -1.61", "Mo -3.21 -3.70 0.02", "S -1.59 -4.57 1.54", "S -1.66 -4.60 -1.62", "Mo 0.00 -3.83 -0.09", "S 1.59 -4.52 1.52", "S 3.05 -1.76 1.44", "S 3.09 -1.78 -1.60", "Mo -4.73 -0.90 0.07", "S -3.27 -1.93 1.79", "S -2.97 -1.81 -1.30", "S -4.75 0.92 1.63", "S -4.68 0.89 -1.53", "Mo -3.20 1.85 0.08"]}, "notes_on_the_results": {"doubts": ["1 of the proposed minima didn't relax in DFT, and could be lower."]}, "run_times": ["r²SCAN+rVV10 relaxations of the perfect sheet's unit in VASP, at eight lattice constants (3 atoms): 1,317 s on 8 vCPUs (AMD EPYC).", "starting structures, relaxed by the learned potential PET-MAD-S 1.6, 2 runs (72 atoms): 32 to 167 s each on 4 vCPUs (AMD EPYC, Intel Xeon).", "r²SCAN+rVV10 relaxation in VASP, with any trials of other spin states, 8 runs (72 to 75 atoms): 2,685 to 23,617 s each on 32 vCPUs (AMD EPYC, Intel Xeon).", "r²SCAN+rVV10 relaxation in VASP, with any trials of other spin states (3 atoms): 152 s on 8 vCPUs (AMD EPYC).", "a search for resting places and paths, by the learned potential PET-MAD-S 1.6 (75 atoms): 752 s on 8 vCPUs (AMD EPYC).", "single points in VASP, with any trials of other spin states, by r²SCAN+rVV10, rev-vdW-DF2, RPBE+D3(0), 2 runs (72 to 75 atoms): 12,784 to 19,402 s each on 16 vCPUs (AMD EPYC, Intel Xeon).", "single points in VASP, with any trials of other spin states, by r²SCAN+rVV10, HSE06+D3(BJ), 2 runs (72 to 75 atoms): 13,093 to 17,677 s each on 32 vCPUs (AMD EPYC).", "the guest's vibrations by finite differences, in r²SCAN+rVV10, in VASP (3 atoms): 660 s on 8 vCPUs (AMD EPYC).", "single points in VASP, with any trials of other spin states, by r²SCAN+rVV10, rev-vdW-DF2, RPBE+D3(0) (3 atoms): 321 s on 8 vCPUs (AMD EPYC).", "single points in VASP, with any trials of other spin states, by r²SCAN+rVV10, HSE06+D3(BJ) (3 atoms): 132 s on 8 vCPUs (Intel Xeon).", "single points in VASP, with any trials of other spin states, by r²SCAN+rVV10 (3 atoms): 59 s on 8 vCPUs (AMD EPYC)."]}